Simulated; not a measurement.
{"series": "Defects on As's site in InAs, at a charge of −1, as scatterers of heat", "what_changes": "the guest", "about": "These values are gathered from the members' own records, and the series may have further members that aren't given here. A pair of members is compared in the methods that have both. The methods disagree on it if two put it in opposite orders, each by more than any stated margin, and it's otherwise too close to tell if one is within that margin. Signs are counted likewise. A percentage is null where the mean size is within the margin. Agreement between methods doesn't show that they're right.", "quantities": [{"quantity": "the thermal resistivity that 1e20 defects per cm³ add at 300 K, in m K/kW", "methods_and_checks": ["Each value is from VASP's force constants in that method, our T-matrix for one defect, and phono3py's Boltzmann equation, with our own sum over the three lowest branches. HSE06 and PBEsol take part of their force constants from r²SCAN, so the three aren't independent. Scattering by free carriers is left out, and for dopants that give them the measured added resistivity is typically four times r²SCAN's. For other impurities r²SCAN's is typically off by a factor of 1.6, either way. Both missed our pass mark of 1.5. Defects nearly always lower the conductivity, so the tally of signs says little here."], "members": [{"member": "C", "r²SCAN": 13.0, "HSE06": 11.0, "PBEsol": 15.1}, {"member": "Si", "r²SCAN": 6.2, "HSE06": 5.25, "PBEsol": 7.68}, {"member": "Ge", "r²SCAN": 4.49, "HSE06": 3.67, "PBEsol": 6.05}, {"member": "Sn", "r²SCAN": 15.7, "HSE06": 13.7, "PBEsol": 19.3}], "agreement": {"all methods": {"on_each_member's_sign": {"agree": 4, "disagree": 0}, "on_each_pair's_order": {"agree": 6, "disagree": 0}}, "HSE06 against r²SCAN": {"on_each_member's_sign": {"agree": 4, "disagree": 0}, "on_each_pair's_order": {"agree": 6, "disagree": 0}, "mean_difference": -1.44, "mean_absolute_difference_as_percent_of_the_mean_size": 14.6, "mean_absolute_difference_in_changes_between_members_as_percent_of_their_mean_size": 11.4}, "PBEsol against r²SCAN": {"on_each_member's_sign": {"agree": 4, "disagree": 0}, "on_each_pair's_order": {"agree": 6, "disagree": 0}, "mean_difference": 2.19, "mean_absolute_difference_as_percent_of_the_mean_size": 22.2, "mean_absolute_difference_in_changes_between_members_as_percent_of_their_mean_size": 17.1}}}, {"quantity": "the fall in the conductivity, as a mean over directions, at 300 K with 1e20 defects per cm³, in per cent", "methods_and_checks": ["Each value is from VASP's force constants in that method, our T-matrix for one defect, and phono3py's Boltzmann equation, with our own sum over the three lowest branches. HSE06 and PBEsol take part of their force constants from r²SCAN, so the three aren't independent. Scattering by free carriers is left out, and for dopants that give them the measured added resistivity is typically four times r²SCAN's. For other impurities r²SCAN's is typically off by a factor of 1.6, either way. Both missed our pass mark of 1.5. Defects nearly always lower the conductivity, so the tally of signs says little here."], "members": [{"member": "C", "r²SCAN": 24.8, "HSE06": 23.8, "PBEsol": 24.6}, {"member": "Si", "r²SCAN": 13.6, "HSE06": 13.0, "PBEsol": 14.2}, {"member": "Ge", "r²SCAN": 10.2, "HSE06": 9.4, "PBEsol": 11.5}, {"member": "Sn", "r²SCAN": 28.4, "HSE06": 28.0, "PBEsol": 29.3}], "agreement": {"margin": 1.0, "all methods": {"on_each_member's_sign": {"agree": 4, "disagree": 0}, "on_each_pair's_order": {"agree": 6, "disagree": 0}}, "HSE06 against r²SCAN": {"on_each_member's_sign": {"agree": 4, "disagree": 0}, "on_each_pair's_order": {"agree": 6, "disagree": 0}, "mean_difference": -0.7, "mean_absolute_difference_as_percent_of_the_mean_size": 3.6, "mean_absolute_difference_in_changes_between_members_as_percent_of_their_mean_size": 3.0}, "PBEsol against r²SCAN": {"on_each_member's_sign": {"agree": 4, "disagree": 0}, "on_each_pair's_order": {"agree": 6, "disagree": 0}, "mean_difference": 0.65, "mean_absolute_difference_as_percent_of_the_mean_size": 3.9, "mean_absolute_difference_in_changes_between_members_as_percent_of_their_mean_size": 7.3}}}, {"quantity": "the guest's mean stiffness against being moved alone, as a change in per cent from that of the atom that it replaces", "methods_and_checks": ["Each value is from VASP's force constants in that method, our T-matrix for one defect, and phono3py's Boltzmann equation, with our own sum over the three lowest branches. HSE06 and PBEsol take part of their force constants from r²SCAN, so the three aren't independent. Scattering by free carriers is left out, and for dopants that give them the measured added resistivity is typically four times r²SCAN's. For other impurities r²SCAN's is typically off by a factor of 1.6, either way. Both missed our pass mark of 1.5."], "members": [{"member": "C", "r²SCAN": 26.0, "HSE06": 27.0, "PBEsol": 29.0}, {"member": "Si", "r²SCAN": 14.0, "HSE06": 13.0, "PBEsol": 13.0}, {"member": "Ge", "r²SCAN": 9.0, "HSE06": 9.0, "PBEsol": 8.0}, {"member": "Sn", "r²SCAN": 9.0, "HSE06": 7.0, "PBEsol": 7.0}], "agreement": {"margin": 2.0, "all methods": {"on_each_member's_sign": {"agree": 4, "disagree": 0}, "on_each_pair's_order": {"agree": 5, "disagree": 0, "too_close_to_tell": 1}}, "HSE06 against r²SCAN": {"on_each_member's_sign": {"agree": 4, "disagree": 0}, "on_each_pair's_order": {"agree": 5, "disagree": 0, "too_close_to_tell": 1}, "mean_difference": -0.5, "mean_absolute_difference_as_percent_of_the_mean_size": 6.9, "mean_absolute_difference_in_changes_between_members_as_percent_of_their_mean_size": 17.9}, "PBEsol against r²SCAN": {"on_each_member's_sign": {"agree": 4, "disagree": 0}, "on_each_pair's_order": {"agree": 5, "disagree": 0, "too_close_to_tell": 1}, "mean_difference": -0.25, "mean_absolute_difference_as_percent_of_the_mean_size": 12.1, "mean_absolute_difference_in_changes_between_members_as_percent_of_their_mean_size": 26.8}}}]}